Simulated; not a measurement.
{"formula": "C3H7NO7Zn", "space_group": "P2_12_12_1", "property": "relaxed structure and formation energy", "method": {"name": "r²SCAN+rVV10", "program": "dft", "known_error": "On molecular and organic crystals with hydrogen in our tests, none with a Hubbard U, it put 14 formation energies 0.1 eV per atom below their measured enthalpies, and made volumes 5% too small, on average. Its competing phases and elements may have used any of our builds. Put on one zero, their energies agreed within 0.13 meV per atom in nine of ten, but about one magnetic run in fifty ended in another state."}, "notes": ["DFT took every step of the relaxation. No distortion of lower symmetry was looked for, except any that an order of spins or orbitals brings, so the crystal may be unstable against one.", "The hull is built from a list of measured and predicted phases of these elements, in the same method. Most of those were relaxed by a learned potential and then loosely by DFT, which in a few left the potential's cell as it was.", "The formation energy leaves out zero-point energy, which matters with so much hydrogen, and in our tests those of compounds rich in N–H bonds lay 0.06 to 0.19 eV per atom below their measured enthalpies.", "An organic compound can lie far above the hull and still keep, since its bonds change only over high barriers.", "The groups are judged by their atoms' distances, and leave out bonds to metals.", "A label such as H1 counts that element's sites, in the structure's order.", "The formation energy is relative to N₂ molecules, H₂ molecules, hcp Zn, graphite and O₂ molecules.", "Our list of phases has no other structure of this formula, so none was compared.", "The gap in r²SCAN+rVV10 is typically 20 to 30% too narrow, by our tests."], "structure": {"cell": {"a": 7.634, "b": 7.695, "c": 12.705}, "sites": [["N", "4a", -0.0015, 0.1284, 0.2678], ["H", "4a", 0.0393, 0.6524, 0.7145], ["H", "4a", 0.0568, 0.0951, 0.3388], ["H", "4a", 0.0926, 0.7262, 0.2192], ["H", "4a", 0.0938, 0.1697, 0.2141], ["H", "4a", 0.0905, 0.8094, 0.0399], ["H", "4a", 0.2056, 0.5243, 0.2931], ["H", "4a", 0.2261, 0.6997, 0.4704], ["Zn", "4a", 0.0623, 0.9928, 0.5858], ["C", "4a", 0.0833, 0.2197, 0.7663], ["C", "4a", 0.1877, 0.2825, 0.039], ["C", "4a", 0.178, 0.7869, 0.9721], ["O", "4a", 0.0428, 0.3577, 0.0417], ["O", "4a", 0.0853, 0.4821, 0.2762], ["O", "4a", 0.1083, 0.3666, 0.8082], ["O", "4a", 0.1383, 0.6726, 0.9065], ["O", "4a", 0.1871, 0.1192, 0.4647], ["O", "4a", 0.19, 0.1481, 0.7048], ["O", "4a", 0.2427, 0.1848, 0.1121]], "relaxed_in": "r²SCAN+rVV10", "before_relaxation": {"source": "a measured one from the Crystallography Open Database", "space_group": "P2_12_12_1", "cell": {"a": 7.689, "b": 7.739, "c": 13.021}, "sites": [["N", "4a", 0.0006, 0.1364, 0.2655], ["H", "4a", 0.0329, 0.6755, 0.7251], ["H", "4a", 0.0512, 0.1125, 0.3253], ["H", "4a", 0.0769, 0.7205, 0.2258], ["H", "4a", 0.0809, 0.1701, 0.2205], ["H", "4a", 0.1427, 0.7766, 0.0336], ["H", "4a", 0.1836, 0.513, 0.2865], ["H", "4a", 0.2461, 0.7227, 0.477], ["Zn", "4a", 0.0514, 0.9939, 0.584], ["C", "4a", 0.0749, 0.2261, 0.7629], ["C", "4a", 0.187, 0.2685, 0.0363], ["C", "4a", 0.206, 0.7709, 0.9728], ["O", "4a", 0.0495, 0.3508, 0.0392], ["O", "4a", 0.083, 0.4891, 0.2713], ["O", "4a", 0.1099, 0.3626, 0.81], ["O", "4a", 0.1567, 0.6662, 0.9085], ["O", "4a", 0.1673, 0.1297, 0.4647], ["O", "4a", 0.1745, 0.1528, 0.7008], ["O", "4a", 0.2438, 0.1733, 0.1074]]}}, "values": {"formation_energy_eV_per_atom": -0.882, "energy_above_hull_meV_per_atom": 222, "cohesive_energy_eV_per_atom": 4.35, "band_gap_eV": 4.76, "gap_is_direct": false, "least_direct_gap_eV": 4.81, "density_g_per_cm3": 2.09, "volume_Å3_per_atom": 9.82, "magnetic_order": "none", "covalent_groups_of_non_metals_per_formula_unit": {"H4NO": 1, "CHO2": 3}, "dimensions_of_bonding": 3, "is_polar": false, "nearest_neighbours_Å": {"H–O": 1.0, "N–H": 1.04, "H–C": 1.1, "C–O": 1.25, "Zn–O": 2.05}, "neighbours": {"N": "3 H (2 at 1.04 and 1 at 1.05 Å) and 1 O at 1.41 Å", "H1, H5 and H7": "1 C at 1.10 Å", "H2 and H3": "1 N at 1.04 Å, facing 1 O at 1.89 to 1.93 Å (N–H···O 159 to 163°)", "H4": "1 N at 1.05 Å, facing 1 O at 1.73 Å (N–H···O 165°)", "H6": "1 O at 1.00 Å, facing 1 O at 1.66 Å (O–H···O 168°)", "Zn": "6 O at 2.05 to 2.16 Å [ZnO₆ octahedron, angles 80 to 96°]", "C1, C2 and C3": "1 H at 1.10 Å and 2 O at 1.25 to 1.27 Å (O–C–O 123 to 124°)", "O1, O3, O4, O5, O6 and O7": "1 C at 1.25 to 1.27 Å and 1 Zn at 2.05 to 2.16 Å (C–O–Zn 113 to 128°)", "O2": "1 H at 1.00 Å and 1 N at 1.41 Å"}, "lowest_mixture_of_other_formulas": [{"formula": "NH4HCO3", "space_group": "Pccn", "share_of_atoms": 0.526, "formation_energy_eV_per_atom": -0.965, "structure_is_from": "the Materials Project"}, {"formula": "ZnCO3", "space_group": "R-3c", "share_of_atoms": 0.263, "formation_energy_eV_per_atom": -1.623, "structure_is_from": "the Materials Project"}, {"formula": "H2O", "space_group": "R-3", "share_of_atoms": 0.158, "formation_energy_eV_per_atom": -1.067, "structure_is_from": "the Materials Project"}, {"formula": "C", "share_of_atoms": 0.053}], "energy_above_that_mixture_meV_per_atom": 222}, "measured": ["Measured at an unlisted temperature: a = 7.689 Å, b = 7.739 Å and c = 13.021 Å (Liu et al., Inorganic Chemistry, 2012; COD 4331348). The relaxed volume is 3.7% smaller. In the measured cell, the relaxed fractional coordinates put every atom but H within 0.25 Å of its measured place, and every H within 0.49 Å. A measured place of H is often rough, above all where it was found with X-rays, which hardly see H and put it too near the atom that it is bonded to.", "Measured: volume 10.19 Å³/atom (293 K, diffraction)."], "notes_on_the_results": {"notes": ["Started from a learned potential's guess instead, DFT ends with 16 of the 76 atoms over 0.15 Å from the places that are given, by up to 0.90 Å for H. That is 28 meV higher for all 76 atoms together.", "No moments survive from a start with parallel spins.", "The band gap is indirect, from a point near k = (0.26, 0, 0) to the zone-boundary point k = (0, 0.5, 0). The least direct gap lies at a point near k = (0, 0.33, 0). Here k is in the reciprocal axes of the conventional cell."]}, "run_times": {"relaxation_and_ground_state": ["The learned potential PET-MAD, first guess at the structure, which DFT may not use (76 atoms): 24 s on 4 vCPUs (Intel Xeon).", "r²SCAN+rVV10 single point, 2 runs (76 atoms, 18 k-points, spin-polarised): 22 to 24 s each on 16 vCPUs (AMD EPYC).", "r²SCAN+rVV10 relaxation, 5 runs (76 atoms): from 28 s (75 k-points, 2 steps) to 45 s (18 k-points, 12 steps) on 16 vCPUs, summing to 2.9 min.", "r²SCAN+rVV10 single point with band energies, 2 runs (76 atoms, 18 k-points): 34 s (bands at 25 k-points) and 37 s (bands at 38 k-points) on 16 vCPUs (AMD EPYC).", "Together these used 79 vCPU-minutes."]}}